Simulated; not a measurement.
{"formula": "Ta2FeIr9", "space_group": "P4/mmm", "property": "plasma frequency and Fermi velocity", "method": {"name": "r²SCAN", "program": "The DFT code and BoltzTraP2 26.3.1", "known_error": "In our tests on 28 metals, its plasma frequencies missed the measured ones by 13% in the median and were mostly too high, most of all in the magnets Fe and FeSn, at 1.7 and 2.6 times the measured."}, "notes": ["BoltzTraP2 interpolated the bands from 2700 irreducible k-points. The sums over the Fermi surface are at 300 K, without spin–orbit coupling. The plasma frequency is Drude's, unscreened. All electrons are taken to have one mean free path λ, which isn't calculated. Correlations that make electrons heavier are left out.", "These are the figures of the magnetic order that is given, and can change much with that order.", "The remaining notes are on the crystal's structure and ground state.", "r²SCAN puts the magnetic metals Cr, Fe and Co too low in energy beside many of their compounds, so one that has been made can seem unstable, most of all where that element is among its competing phases.", "r²SCAN can give a metal moments that are too large, or that the real one lacks, and can choose the wrong order."], "caution": "The crystal's structure or ground state is in some doubt; see the notes after the results.", "structure": {"cell": {"a": 3.879, "c": 11.577}, "sites": [["Ta", "2g", 0, 0, 0.3285], ["Fe", "1a", 0, 0, 0], ["Ir", "1c", 0.5, 0.5, 0], ["Ir", "2e", 0, 0.5, 0.5], ["Ir", "2h", 0.5, 0.5, 0.3325], ["Ir", "4i", 0, 0.5, 0.1639]], "relaxed_in": "r²SCAN", "starting_structure": "a calculated one from the Alexandria database"}, "values": {"plasma_frequency_eV": 4.56, "rms_fermi_velocity_1e5_m_per_s": 4.81, "resistivity_times_mean_free_path_1e-16_ohm_m2": 12.5, "lowest_plasma_frequency_eV": 3.37, "highest_plasma_frequency_eV": 5.06, "resistivity_times_mean_free_path_along_best_axis_1e-16_ohm_m2": 10.0, "resistivity_times_mean_free_path_along_worst_axis_1e-16_ohm_m2": 24.6}, "ground_state": {"method": "r²SCAN", "program": "dft", "energy_above_hull_meV_per_atom": 14, "magnetic_order": "antiferromagnetic", "kind_of_order_is_decided_in_this_method": false}, "notes_on_the_results": {"notes": ["The plasma frequency is 5.06 eV in the ab plane and 3.37 along c, with a root mean square of 4.56. On their own k-mesh, these sums have 0.50 states per eV and atom at the Fermi level.", "The resistivity times λ is 10.0 × 10⁻¹⁶ Ω m² in the ab plane and 24.6 along c, with a harmonic mean of 12.5.", "The remaining notes are on the crystal's structure and ground state.", "The magnetic order is undecided, since the lowest states are too close to rank with confidence."]}, "run_times": {"this_property": ["r²SCAN single point with band energies, 31 runs (24 atoms, 324 k-points, spin-polarised): from 41 s (bands at 77 k-points) to 2.7 min (bands at 246 k-points) on 16 vCPUs (AMD EPYC), summing to 61 min.", "BoltzTraP2, band interpolation and Boltzmann transport, 6 runs (24 atoms, 50 bands): from 8 s (36 irreducible k-points) to 80 s (2,700 irreducible k-points) on 4 vCPUs (AMD EPYC), summing to 2.5 min.", "Together these used 16 vCPU-hours."]}}